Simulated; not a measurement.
{"formula": "CuZr6N4", "space_group": "Cmcm", "property": "orbital make-up of the electronic states", "method": {"name": "r²SCAN, with Löwdin's projections of the states", "program": "our DFT code", "known_error": "In our tests on 61 crystals, our DFT code and VASP agreed within 0.05 eV on a centre and 1 point on a share nine times in ten, but another choice of orbitals often changes a share by 10 to 60% of itself, and typically moves a centre by 0.1 eV, or by 0.3 for an early metal's d and 0.7 for a metal's p."}, "notes": ["Our DFT code projects the states on free atoms' orbitals, made orthogonal by Löwdin's method, and our own script averages over energy, so counts and shares are approximate.", "A shell's centre is the mean energy of the middle 80% of its filled states, over all its element's atoms, and its marks are the means around their 10% and 90% points. Its count includes its share of the bonds, so a formally empty shell has one too.", "What a shell has below the lowest energy that is counted, as in the 2s bands of N, O and F, is left out, so its count can be short.", "Energies are from the Fermi level, and states are counted down to −12 eV. A shell may have gaps between its marks, so its centre is a mean and needn't be a level. Weight in a distant band can pull a mark far out, and the centre too.", "Densities of states are of both spins, and are converged to about 5%, except beside narrow peaks and in dips. Those at the Fermi level are averaged over about 0.1 eV, so beside a steep edge they take in its tail.", "The rest of the states lies in shells that aren't named, such as most elements' outer s, or in no orbital, as between the atoms. Most metals' empty p shells aren't projected on, so their neighbours' counts and shares take in part of that weight."], "structure": {"cell": {"a": 3.303, "b": 10.992, "c": 17.091}, "sites": [["Cu", "4c", 0, 0.1553, 0.25], ["Zr", "4a", 0, 0, 0], ["Zr", "4c", 0, 0.8432, 0.25], ["Zr", "8f", 0, 0.2756, 0.0794], ["Zr", "8f", 0, 0.4632, 0.6523], ["N", "8f", 0, 0.0946, 0.6212], ["N", "8f", 0, 0.3626, 0.5396]], "relaxed_in": "r²SCAN", "starting_structure": "a calculated one from the Alexandria database"}, "values": {"filled_shells": {"Cu 3d": {"electrons_per_atom": 9.6, "centre_eV": -3.63, "lower_mark_eV": -4.0, "upper_mark_eV": -3.1}, "Zr 4d": {"electrons_per_atom": 2.7, "centre_eV": -3.03, "lower_mark_eV": -5.9, "upper_mark_eV": -0.5}, "N 2p": {"electrons_per_atom": 4.1, "centre_eV": -5.13, "lower_mark_eV": -6.4, "upper_mark_eV": -3.7}}, "states_at_the_fermi_level_per_eV_per_atom": 0.32, "mean_states_per_eV_per_atom_in_ranges_from_the_fermi_level": {"−1.5 to 0 eV": 0.45, "−0.3 to 0 eV": 0.41, "0 to 0.3 eV": 0.29, "0 to 1.5 eV": 0.45}, "shares_at_the_fermi_level_percent": {"Zr 4d": 79, "N 2p": 9, "Cu 3d": 4, "the rest": 8}, "states_at_the_fermi_level_per_eV_per_atom_of_its_element": {"Cu 3d": 0.13, "Zr 4d": 0.46, "N 2p": 0.083}}, "ground_state": {"method": "r²SCAN", "program": "our DFT code", "energy_above_hull_meV_per_atom": 5, "magnetic_order": "none"}, "notes_on_the_results": {"notes": ["Within 1.5 eV of the Fermi level the density of states, per eV and atom and averaged over about 0.1 eV, is highest (0.65) at −1.45 eV. It stays above half of that from −1.88 to −0.03 eV, which reaches beyond those 1.5 eV. Within 1.5 eV of the Fermi level it is lowest (0.27) at +0.10 eV."]}, "run_times": {"this_property": ["Our DFT code, r²SCAN single point with density of states (22 atoms, 363 k-points, 1,764-point k-mesh for the density of states): 91 s on 16 vCPUs (AMD EPYC)."]}}